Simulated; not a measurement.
{"formula": "CuZn2AsO6", "space_group": "C2/c", "property": "Bader charges", "method": {"name": "r²SCAN, with Bader's analysis of the density", "program": "our DFT code", "known_error": "In our tests on over 100 crystals, our DFT code's and VASP's mean charges of an element differed by 0.01 e in the median, and by about 0.3 e at most, in perchlorates, where our DFT code's match a calculation with all the electrons."}, "notes": ["Sites are numbered by element in the order of the structure's list, and are given only where an element's atoms differ by 0.05 e or more.", "A Bader charge is not an oxidation state: in a salt it's usually smaller, and in an alloy it also counts how the atoms share the space.", "Our own script averages the atoms' charges, and gives any maximum of the density on a bond between two like atoms of a non-metal or metalloid to those atoms.", "The remaining notes are on the crystal's structure and ground state.", "The gap of an oxide of Zn, Cd, In or tetravalent Sn in r²SCAN is often half the real one."], "values": {"mean_charges_e": {"Cu": 1.35, "Zn": 1.38, "As": 2.87, "O": -1.16}, "charges_of_unlike_sites_e": {"O1": -1.12, "O2": -1.12, "O3": -1.24}, "mean_basin_volumes_Å3": {"Cu": 8.1, "Zn": 10.2, "As": 5.9, "O": 11.7}}, "structure": {"cell": {"a": 9.384, "b": 8.365, "c": 5.327, "beta": 92.25}, "sites": [["Cu", "4e", 0, 0.0856, 0.25], ["Zn", "8f", 0.1814, 0.4002, 0.2879], ["As", "4e", 0, 0.7456, 0.25], ["O", "8f", 0.0942, 0.2402, 0.0693], ["O", "8f", 0.1113, 0.0844, 0.6441], ["O", "8f", 0.1281, 0.3919, 0.6427]], "relaxed_in": "r²SCAN", "starting_structure": "a calculated one from the Alexandria database"}, "ground_state": {"method": "r²SCAN", "program": "our DFT code", "energy_above_hull_meV_per_atom": 49, "magnetic_order": "none"}, "run_times": {"this_property": ["Our DFT code, r²SCAN single point with Bader charges (20 atoms, 180 k-points): 15 s on 16 vCPUs (AMD EPYC)."]}}